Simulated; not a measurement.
{"formula": "Sc5CO5", "space_group": "C2/m", "property": "plasma frequency and Fermi velocity", "method": {"name": "r²SCAN", "program": "The DFT code and BoltzTraP2 26.3.1", "known_error": "In our tests on 28 metals, its plasma frequencies missed the measured ones by 13% in the median and were mostly too high, most of all in the magnets Fe and FeSn, at 1.7 and 2.6 times the measured."}, "notes": ["BoltzTraP2 interpolated the bands from 1171 irreducible k-points. The sums over the Fermi surface are at 300 K, without spin–orbit coupling. The plasma frequency is Drude's, unscreened. All electrons are taken to have one mean free path λ, which isn't calculated. Correlations that make electrons heavier are left out."], "structure": {"cell": {"a": 10.04, "b": 4.389, "c": 6.29, "beta": 108.81}, "sites": [["Sc", "2a", 0, 0, 0], ["Sc", "4i", 0.335, 0, 0.6665], ["Sc", "4i", 0.3456, 0, 0.1794], ["C", "2b", 0, 0.5, 0], ["O", "2d", 0, 0.5, 0.5], ["O", "4i", 0.1783, 0, 0.8515], ["O", "4i", 0.1804, 0, 0.328]], "relaxed_in": "r²SCAN", "starting_structure": "a calculated one from the Alexandria database"}, "values": {"plasma_frequency_eV": 3.27, "rms_fermi_velocity_1e5_m_per_s": 5.21, "resistivity_times_mean_free_path_1e-16_ohm_m2": 24.4, "lowest_plasma_frequency_eV": 2.77, "highest_plasma_frequency_eV": 3.83, "resistivity_times_mean_free_path_along_best_axis_1e-16_ohm_m2": 18.3, "resistivity_times_mean_free_path_along_worst_axis_1e-16_ohm_m2": 32.7}, "ground_state": {"method": "r²SCAN", "program": "dft", "energy_above_hull_meV_per_atom": 57, "magnetic_order": "none"}, "notes_on_the_results": {"notes": ["The plasma frequency is 3.83 eV along b, 3.13 at 16° from [101] and 2.77 at 11° from [10−1], with a root mean square of 3.27. On their own k-mesh, these sums have 0.18 states per eV and atom at the Fermi level.", "The resistivity times λ is 18.3 × 10⁻¹⁶ Ω m² along b, 26.3 at 8° from [101] and 32.7 at 19° from [10−1], with a harmonic mean of 24.4.", "The remaining notes are on the crystal's structure and ground state.", "The ground state's Fermi level lies about 0.9 eV above a gap of about 1.0 eV, with 1 electron between them for every 11 atoms."]}, "run_times": {"this_property": ["r²SCAN single point with band energies, 5 runs (11 atoms, 405 k-points): from 9 s (bands at 164 k-points) to 16 s (bands at 1,171 k-points) on 16 vCPUs (AMD EPYC), summing to 67 s.", "BoltzTraP2, band interpolation and Boltzmann transport, 3 runs (11 atoms, 3 bands): from 3 s (429 irreducible k-points) to 6 s (1,171 irreducible k-points) on 4 vCPUs (AMD EPYC), summing to 14 s.", "Together these used 19 vCPU-minutes."]}}